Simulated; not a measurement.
{"formula": "Sr2Ir2Zn", "space_group": "Immm", "property": "optical response and colour of a metal", "method": {"name": "r²SCAN", "program": "dft", "known_error": "In our tests on 21 metals, its reflectance near 633 nm missed the measured one by 4 percentage points in the median, but by 19 to 28 in copper, TiN and AuAl₂, and in an earlier test by 38 in VN."}, "notes": ["The spectrum is that of independent particles, without local fields or spin–orbit coupling. The free electrons' damping isn't calculated, but taken as 0.1 eV. The transitions between bands are smeared by 0.1 eV, and their lifetimes, which would smooth peaks and dips, are left out.", "A reflectance is a flat surface's at normal incidence, and the colour is that of its mirror reflection in daylight. They and ε are means over polarisations. The film is free-standing and has that mean ε, and the sunlight is AM1.5G. The sphere is far smaller than the wavelength, and a value for a range is a mean over photon energy. The dip is the lowest clear local minimum from 390 to 750 nm, and its place is only rough.", "These are the figures of the magnetic order that is given, and can change much with that order. The plasma energy and colour can be far off if the moments are false.", "The lowest plasmon is taken as the first energy at which ε₁ rises through zero with an ε₂ under 2, or under 5 if that zero is sharp. The strongest peak of energy loss can lie far higher. Over 8 eV ε₁ often grazes zero, so the plasmon can be many eV wide, and another zero could have counted. Its energy hasn't been tested against measurement.", "The remaining notes are on the crystal's structure and ground state.", "The magnetic orders were compared without spin–orbit coupling, which is strong on Ir, and can change which is lowest."], "caution": "The crystal's structure or ground state is in some doubt; see the notes after the results.", "structure": {"cell": {"a": 4.42, "b": 5.356, "c": 9.619}, "sites": [["Sr", "4i", 0, 0, 0.3052], ["Ir", "4g", 0, 0.2609, 0], ["Zn", "2b", 0, 0.5, 0.5]], "relaxed_in": "r²SCAN", "starting_structure": "a calculated one from the Alexandria database"}, "values": {"unscreened_plasma_energy_of_free_electrons_eV": 4.07, "least_unscreened_plasma_energy_over_polarisations_eV": 2.41, "polarisation_of_plasmon_and_onset": "along b", "lowest_plasmon_eV": 12.23, "interband_onset_eV": null, "reflectance_percent": {"450 nm": 43, "550 nm": 48, "633 nm": 51, "650 nm": 51}, "permittivity_at_633_nm": {"ε1": -2.0, "ε2": 16}, "dip_in_reflectance": {"wavelength_nm": 440, "reflectance_percent": 42}, "interband_ε2": {"0.5 eV": 29, "0.75 eV": 23, "1 eV": 18, "1.25 eV": 17, "1.5 eV": 15, "2 eV": 15, "3 eV": 11, "5 eV": 5.4}, "plasmonic_quality_−ε1/ε2_at_633_nm": 0.13, "colour_CIELAB": {"L*": 75, "a*": 0, "b*": 6, "C*": 6}, "sunlight_absorbed_by_an_opaque_piece_percent": 49, "daylight_through_a_10_nm_film_percent": 35, "width_of_hyperbolic_range_eV": 0.0, "absorption_of_a_small_sphere_in_water_um2_per_um3": {"400 to 700 nm": 17, "700 to 1350 nm": 6.0}, "mean_interband_ε2_from_800_to_2500_nm": 20}, "ground_state": {"method": "r²SCAN", "program": "dft", "energy_above_hull_meV_per_atom": 14, "magnetic_order": "ferromagnetic", "kind_of_order_is_decided_in_this_method": false}, "notes_on_the_results": {"notes": ["The free electrons' plasma energy is 4.07 eV (3.9 along a, 5.4 along b and 2.4 along c). The plasmon is given for light polarised along b, where the crystal conducts best. That polarisation's ε₁ first rises through zero at 7.52 eV, but with an ε₂ of 2.3 that is too damped to count as a plasmon. With such a loss a zero counts only if its width is under a fifth of its energy, and this one's width is 2.30 eV. The lowest zero that is sharp, or has little loss, is the plasmon at 12.23 eV.", "For light polarised along b, the ε₂ of the transitions between bands is already over 1 at 0.3 eV, the lowest energy that is looked at, so no onset is given. A clear window, in which it stays under 1 just above the plasmon, is looked for only where the plasmon lies under 5 eV.", "At 633 nm, by axis, ε is −4.5 + 24i along a, −8.5 + 17i along b and 7.0 + 6.5i along c. Depending on the polarisation, it reflects 60% along a, 63% along b and 29% along c, a contrast of 33 points by the unrounded values.", "The absorption of a small sphere of it in water has no strong, clear peak between 0.5 and 5 eV, but rises to 97 μm² per μm³ by 5 eV. The sphere's plasmon needs ε₁ near −3.5 and a small ε₂.", "From 0.68 eV to 4.33 eV, ε₁ is negative for one polarisation and positive for another, and that is the widest of several such stretches. But to count as hyperbolic it has to be larger in size than ε₂ in both, and no such range is 0.05 eV wide. Within that stretch it comes nearest at 1.01 eV, where ε is −0.22 + 20i along a, −20 + 30i along b and 5.4 + 8.5i along c.", "The remaining notes are on the crystal's structure and ground state.", "The magnetic order is undecided, since the lowest states are too close to rank with confidence. DFT often gives a metal weak moments that the real one lacks, so this one's may not be real.", "Spin–orbit coupling takes the ground state's largest spin moment from 0.40 to 0.19 μB."]}, "run_times": {"this_property": ["r²SCAN single point with independent-particle optics (5 atoms, 960 k-points, 53 empty bands, spin-polarised): 81 min on 4 vCPUs (AMD EPYC)."]}}